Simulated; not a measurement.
{"formula": "Mo2NiPd6", "space_group": "Fmmm", "property": "electric field gradients and quadrupole couplings", "method": {"name": "r²SCAN", "program": "our DFT code", "known_error": "In our tests on 74 crystals, none a known magnet or with a U, 83 quadrupole couplings lay typically 10% from the measured ones, but small ones can be far off, and in four salts with nearly degenerate d orbitals Fe's Mössbauer splittings were mostly 1.6 to 3 times too large."}, "notes": ["The gradients are for atoms at rest. Vzz is the tensor's principal value of largest size. A coupling is the size of eQVzz/h, for the isotope's tabulated quadrupole moment Q (Stone, IAEA, INDC(NDS)-0833, 2021). A site's number counts its element's sites in the structure's order.", "The gradient at Ni is less sure than the known error says. In our repeats of gradients over 0.3 × 10²¹ V/m² that passed our other checks, our DFT code's and VASP's sizes differed by over a quarter at 17 of 48 sites of Ni and 12 of 44 of Ir, against 4% of all others.", "The gradients are those of the magnetic state, whose order, uneven filling of the orbitals or slight distortion can give a site a gradient or an asymmetry that the structure's symmetry forbids. Where it makes a site's atoms differ, the largest is given. An NQR line leaves out the hyperfine field of that order, which would split it.", "The remaining notes are on the crystal's structure and ground state.", "r²SCAN can give a metal moments that are too large, or that the real one lacks, and can choose the wrong order."], "caution": "Some of these results are doubtful; see the notes after them.", "structure": {"cell": {"a": 3.85, "b": 11.579, "c": 11.726}, "sites": [["Mo", "8h", 0, 0.3308, 0], ["Ni", "4a", 0, 0, 0], ["Pd", "8i", 0, 0, 0.3399], ["Pd", "16m", 0, 0.1648, 0.1609]], "relaxed_in": "r²SCAN", "starting_structure": "a calculated one from the Alexandria database"}, "values": {"sites": {"Mo": {"Vzz_1e21_V_per_m2": -2.29, "asymmetry": 0.74, "Vzz_axis": "along a", "isotope": "95Mo", "quadrupole_coupling_size_MHz": 1.22, "highest_NQR_line_MHz": 0.337}, "Ni": {"Vzz_1e21_V_per_m2": 2.98, "asymmetry": 0.06, "isotope": "61Ni", "quadrupole_coupling_size_MHz": 11.7, "highest_NQR_line_MHz": 5.83}, "Pd1": {"Vzz_1e21_V_per_m2": -4.32, "asymmetry": 0.16, "isotope": "105Pd", "quadrupole_coupling_size_MHz": 69.0, "highest_NQR_line_MHz": 20.6}, "Pd2": {"Vzz_1e21_V_per_m2": 3.01, "asymmetry": 0.91, "isotope": "105Pd", "quadrupole_coupling_size_MHz": 48.0, "highest_NQR_line_MHz": 12.9}}}, "ground_state": {"method": "r²SCAN", "program": "our DFT code", "energy_above_hull_meV_per_atom": 37, "magnetic_order": "ferromagnetic"}, "notes_on_the_results": {"notes": ["By Löwdin's projections, Mo's d orbitals hold 5.16 electrons, and dxy + dx²−y² − (dxz + dyz)/2 − dz² is −0.14, with z along the axis of Vzz. These counts move charge from anions to cations, so they compare only between sites with like neighbours, and to about 0.03 electron. A positive imbalance makes Vzz more positive, but uneven p orbitals, which aren't counted, often outweigh it.", "The gradient at Pd1 and Pd2 is what is left of large parts that cancel. In our repeats of gradients over 0.3 × 10²¹ V/m² that passed our other checks, our DFT code's and VASP's sizes differed by over a quarter at 3 of 36 sites of Pd and 12 of 55 of Pt.", "At Ni, Pd1 and Pd2, a coarser mesh of k-points may change the gradient by up to a quarter, or by 0.04 × 10²¹ V/m² where it is small.", "Where the asymmetry is near 1, Vzz's sign and axis say little."]}, "run_times": {"this_property": ["Our DFT code, r²SCAN single point with electric field gradients, 2 runs (9 atoms, spin-polarised): 1.7 min (1,536 k-points) and 2.4 min (3,000 k-points) on 16 vCPUs (AMD EPYC).", "Our DFT code, r²SCAN single point (9 atoms, 1,280 k-points, spin-polarised): 87 s on 16 vCPUs (AMD EPYC).", "Together these used 89 vCPU-minutes."]}}